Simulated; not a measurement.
{"formula": "MgNi2Fe3Sb(PO4)6", "space_group": "P1", "property": "orbital make-up of the electronic states", "method": {"name": "r²SCAN+U (U = 2.4 eV on Ni and 2.5 eV on Fe), with Löwdin's projections of the states", "program": "our DFT code", "known_error": "In our tests on eleven compounds of Cr to Ni, VASP's U, which acts on other orbitals than our DFT code's, gave the d states 1 to 9 points more of the valence edge, in one made the lowest empty state another band's, and moved the d states' centre up by up to 0.4 eV and the anion's p down by up to 0.6 in the five where those were compared, while another choice of orbitals often changes a share by 10 to 60% of itself."}, "notes": ["Our DFT code projects the states on free atoms' orbitals, made orthogonal by Löwdin's method, and our own script averages over energy, so counts and shares are approximate.", "A shell's centre is the mean energy of the middle 80% of its filled states, over all its element's atoms, and its marks are the means around their 10% and 90% points. Its count includes its share of the bonds, so a formally empty shell has one too.", "Energies are from the valence-band top, and states are counted down to −12 eV, or −17 for Sb 5s. A shell may have gaps between its marks, so its centre is a mean and needn't be a level. Weight in a distant band can pull a mark far out, and the centre too.", "The U lowers the filled states of the shell that it acts on and raises the empty ones, so these figures depend on its size.", "The shares of the highest filled and the lowest empty state are means over any states that are degenerate with them. Those within 0.3 eV can differ, since a flatter band nearby can outweigh that state.", "The rest of the states lies in shells that aren't named, such as most elements' outer s, or in no orbital, as between the atoms. Most metals' empty p shells aren't projected on, so their neighbours' counts and shares take in part of that weight.", "These states are calculated without spin–orbit coupling, which would split Sb 5p.", "The remaining notes are on the crystal's structure and ground state.", "In our tests on oxides, the gap in r²SCAN with a U missed measured ones by 0.5 eV on average, and was about as often too wide as too narrow.", "r²SCAN+U can choose the wrong magnetic order, or give one to a crystal that really has none."], "caution": "Some of these results are doubtful; see the notes after them.", "structure": {"cell": {"a": 8.362, "b": 8.495, "c": 8.536, "alpha": 61.89, "beta": 61.95, "gamma": 62.15}, "sites": [["Mg", "1a", -0.0002, -0.0014, 0.0019], ["Ni", "1a", 0.2689, 0.8608, 0.6383], ["Ni", "1a", 0.7464, 0.3703, 0.1421], ["Fe", "1a", 0.4093, 0.0125, 0.7813], ["Fe", "1a", 0.5955, 0.2231, 0.9894], ["Fe", "1a", 0.9019, 0.4961, 0.2855], ["Sb", "1a", 0.1113, 0.7118, 0.5035], ["P", "1a", 0.0004, 0.313, 0.6865], ["P", "1a", 0.1881, 0.1062, 0.1868], ["P", "1a", 0.2979, 0.5992, 0.0984], ["P", "1a", 0.5094, 0.4085, 0.5813], ["P", "1a", 0.715, 0.8998, 0.3906], ["P", "1a", 0.8152, 0.8061, 0.8976], ["O", "1a", 0.0149, 0.7868, 0.7289], ["O", "1a", 0.0692, 0.4701, 0.6545], ["O", "1a", 0.1519, 0.1134, 0.7088], ["O", "1a", 0.1605, 0.5016, 0.1517], ["O", "1a", 0.1819, 0.9458, 0.3874], ["O", "1a", 0.1927, 0.0367, 0.049], ["O", "1a", 0.2374, 0.6754, 0.2608], ["O", "1a", 0.27, 0.7747, 0.9218], ["O", "1a", 0.3472, 0.6142, 0.5654], ["O", "1a", 0.3638, 0.1502, 0.1323], ["O", "1a", 0.4286, 0.2671, 0.6143], ["O", "1a", 0.503, 0.4703, 0.0732], ["O", "1a", 0.516, 0.9174, 0.5341], ["O", "1a", 0.5736, 0.38, 0.7315], ["O", "1a", 0.6481, 0.865, 0.8393], ["O", "1a", 0.6577, 0.4378, 0.3821], ["O", "1a", 0.7357, 0.0841, 0.2262], ["O", "1a", 0.7887, 0.7436, 0.3117], ["O", "1a", 0.8157, 0.9518, 0.9533], ["O", "1a", 0.834, 0.6087, 0.0444], ["O", "1a", 0.8558, 0.2886, 0.8882], ["O", "1a", 0.8565, 0.8539, 0.4891], ["O", "1a", 0.933, 0.3628, 0.5307], ["O", "1a", 0.9947, 0.2618, 0.2176]], "relaxed_in": "r²SCAN+U (U = 2.4 eV on Ni and 2.5 eV on Fe)", "starting_structure": "a calculated one from the Materials Project"}, "values": {"filled_shells": {"Ni 3d": {"electrons_per_atom": 8.2, "centre_eV": -5.07, "lower_mark_eV": -7.5, "upper_mark_eV": -3.5}, "Fe 3d": {"electrons_per_atom": 6.0, "centre_eV": -4.6, "lower_mark_eV": -8.7, "upper_mark_eV": -0.9}, "Sb 5s": {"electrons_per_atom": 0.7, "centre_eV": -12.36, "lower_mark_eV": -13.3, "upper_mark_eV": -6.4}, "Sb 5p": {"electrons_per_atom": 1.1, "centre_eV": -9.17, "lower_mark_eV": -11.3, "upper_mark_eV": -5.2}, "P 3p": {"electrons_per_atom": 1.0, "centre_eV": -7.18, "lower_mark_eV": -9.3, "upper_mark_eV": -4.2}, "O 2p": {"electrons_per_atom": 5.1, "centre_eV": -5.04, "lower_mark_eV": -8.8, "upper_mark_eV": -2.5}}, "shares_within_0.3_eV_of_the_valence_band_top_percent": {"Fe 3d": 89, "O 2p": 8, "P 3p": 1, "the rest": 2}, "shares_within_0.3_eV_of_the_conduction_band_bottom_percent": {"Fe 3d": 54, "Ni 3d": 34, "O 2p": 8, "P 3p": 1, "the rest": 3}, "shares_of_the_highest_filled_state_percent": {"Fe 3d": 89, "O 2p": 9, "the rest": 2}, "shares_of_the_lowest_empty_state_percent": {"Fe 3d": 90, "O 2p": 6, "P 3p": 1, "the rest": 2}, "other_spins_edge_below_the_valence_band_top_eV": 0.02, "other_spins_edge_above_the_conduction_band_bottom_eV": 0.04, "top_and_bottom_have_opposite_spins": false}, "ground_state": {"method": "r²SCAN+U", "program": "our DFT code", "energy_above_hull_meV_per_atom": 76, "magnetic_order": "ferrimagnetic", "kind_of_order_is_decided_in_this_method": false}, "notes_on_the_results": {"notes": ["What a shell has below the lowest energy that is counted, as in the 2s bands of N, O and F, is left out, so its count can be short. That limit may run through a band here, so the marks and centres of Sb 5p may depend on it.", "The remaining notes are on the crystal's structure and ground state.", "The magnetic order is undecided, since the lowest states are too close to rank with confidence.", "The electrons with a U may settle in several states, and this is the lowest that a search found in this cell."]}, "run_times": {"this_property": ["Our DFT code, r²SCAN+U single point with density of states (37 atoms, 4×4×4 k-mesh, 8×8×8 k-mesh for the density of states, spin-polarised): 13 min on 16 vCPUs (AMD EPYC)."]}}